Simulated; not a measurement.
{"material": "amorphous B₀.₈Hf₀.₂O₁.₆ on 4H-SiC", "family": "amorphous insulators on GaN and silicon carbide", "design": {"channel": "4H-SiC", "host": "B", "guest": "Hf", "share": 0.2, "nitrogen": 0}, "what": "one cell of amorphous B₀.₈Hf₀.₂O₁.₆", "formula": "Hf9B36O72", "method": "Quenched from the melt with the learned potential PET-MAD, which also gave the vibrations, and relaxed with its cell in r²SCAN (our DFT code). The gap with vibrations is from one snapshot, so its difference from the gap at rest is noisy. A gap is at Γ. It passes over one filled level for every 20 anions, and up to as many empty ones that are spread over fewer than ten atoms. The optical permittivity is from r²SCAN in VASP.", "check_against_measurements": {"summary": "Barriers for holes were compared with 18 photoemission values from three groups, mostly of simple oxides on GaN. A change of insulator within one group's values was 0.63 eV off, against 1.03 eV for predicting no change, but among the metal oxides alone it was hardly better than predicting no change. Barriers for electrons failed the same check (1.6 eV off, no better than no change), and oxynitrides, the interface's own dipole and the other properties are unchecked.", "properties": {"barrier for holes": {"bar": "missed, with an error in a change of 0.63 eV, where 0.5 was allowed and predicting no change gives 1.03", "least_change_taken_as_resolved": "0.65 eV"}}, "failed": {"barrier for electrons": "an error in a change of 1.63 eV, against a bar of 0.50 and 1.60 for predicting no change"}}, "known_limit": "Against 12 measured cases on GaN and SiC, ten of this method's conduction edges were within about 0.8 eV, as often high as low. MgO's was about 3 eV too low, and that of an oxide of Al and Ti 1.5 eV too high. So a change in the barrier for electrons between insulators was no better than predicting none.", "caveats": ["By our own rule, a cell is partly crystallised if its cations' strongest Bragg peak is over half a perfect crystal's. Glassy ones have 0.15 to 0.4 of it, and some lie between.", "The hybrid's gaps of these glasses can miss those of real films by about 2 eV either way. Silica's is 9.9 eV against a measured 8.9 (Afanas'ev and Stesmans, 2000), and MgO's barriers on GaN are 2.3 eV for holes and 0.1 for electrons, against a measured 1.2 and 2.8 (Supardan and colleagues, 2019)."], "quench_ps": 14.4, "partly_crystallised": false, "density_g_cm3": 3.149, "optical_permittivity_zz": 2.305, "gap_ev": {"r2scan": 5.938, "hse06": 7.067, "dielectric_dependent_pbe0": 9.593, "dielectric_dependent_pbe0_with_vibrations": 9.125}, "cations": {"B": {"anions_around": 3.028, "median_bond_angstrom": 1.366}, "Hf": {"anions_around": 5.889, "median_bond_angstrom": 2.064}}, "largest_force_left_ev_angstrom": 0.045, "structure_from_learned_potential": {"lattice_angstrom": [[11.812, 0.0, 0.0], [0.0, 11.812, 0.0], [0.0, 0.0, 11.812]], "sites_fractional": [["O", 0.5046, 0.9225, 0.0465], ["O", 0.5207, 0.0182, 0.6285], ["O", 0.425, 0.1236, 0.7682], ["O", 0.8105, 0.7917, 0.9214], ["O", 0.7141, 0.2746, 0.4534], ["O", 0.9125, 0.2547, 0.4733], ["O", 0.3897, 0.9672, 0.8918], ["B", 0.622, 0.677, 0.4666], ["O", 0.2841, 0.4143, 0.2393], ["O", 0.7791, 0.8776, 0.7005], ["O", 0.6009, 0.1801, 0.02], ["O", 0.2405, 0.0483, 0.7957], ["O", 0.3623, 0.2864, 0.9499], ["O", 0.0999, 0.5696, 0.7014], ["B", 0.3232, 0.5131, 0.584], ["O", 0.2152, 0.4819, 0.5588], ["B", 0.4534, 0.8029, 0.4183], ["B", 0.1122, 0.5058, 0.6069], ["O", 0.7005, 0.3745, 0.2747], ["Hf", 0.7572, 0.9349, 0.8512], ["O", 0.123, 0.703, 0.3292], ["B", 0.6596, 0.2964, 0.3553], ["Hf", 0.1936, 0.8541, 0.3037], ["B", 0.3634, 0.6754, 0.8908], ["B", 0.5289, 0.9683, 0.526], ["O", 0.4844, 0.3757, 0.1336], ["B", 0.2885, 0.1894, 0.4695], ["O", 0.7516, 0.9801, 0.0554], ["O", 0.0535, 0.0801, 0.8411], ["B", 0.0142, 0.0379, 0.2167], ["B", 0.9871, 0.5834, 0.737], ["B", 0.6603, 0.5349, 0.9266], ["O", 0.2741, 0.3911, 0.8011], ["O", 0.7625, 0.5414, 0.8752], ["Hf", 0.9911, 0.3855, 0.4123], ["Hf", 0.6081, 0.0501, 0.1214], ["B", 0.0443, 0.6644, 0.0679], ["O", 0.0584, 0.1402, 0.2471], ["O", 0.5332, 0.7184, 0.4059], ["O", 0.9404, 0.674, 0.0207], ["B", 0.1015, 0.6087, 0.271], ["O", 0.806, 0.355, 0.8129], ["B", 0.4883, 0.519, 0.4353], ["O", 0.9432, 0.2199, 0.7519], ["O", 0.5511, 0.9208, 0.2613], ["B", 0.4964, 0.9465, 0.929], ["O", 0.1806, 0.1451, 0.418], ["O", 0.0671, 0.9395, 0.2434], ["O", 0.9113, 0.8591, 0.0826], ["B", 0.2209, 0.0408, 0.4755], ["B", 0.1855, 0.4101, 0.2868], ["B", 0.3166, 0.4968, 0.7922], ["B", 0.3536, 0.0455, 0.8151], ["O", 0.8552, 0.0684, 0.8509], ["O", 0.4956, 0.4785, 0.3301], ["O", 0.1936, 0.9363, 0.4546], ["O", 0.6795, 0.0677, 0.2718], ["B", 0.564, 0.3222, 0.6963], ["O", 0.6204, 0.712, 0.7364], ["O", 0.4403, 0.1301, 0.1849], ["B", 0.8581, 0.9607, 0.1001], ["B", 0.2769, 0.301, 0.8756], ["O", 0.8718, 0.4661, 0.3359], ["O", 0.5526, 0.2166, 0.6483], ["O", 0.1857, 0.229, 0.869], ["O", 0.5768, 0.4083, 0.617], ["B", 0.8072, 0.264, 0.5195], ["B", 0.1606, 0.1222, 0.8343], ["O", 0.361, 0.5326, 0.6906], ["O", 0.9446, 0.4969, 0.8013], ["O", 0.1165, 0.5005, 0.322], ["O", 0.5964, 0.5574, 0.4904], ["O", 0.3683, 0.7996, 0.3402], ["Hf", 0.5258, 0.3168, 0.9722], ["O", 0.6351, 0.4613, 0.0145], ["B", 0.5477, 0.6798, 0.8143], ["O", 0.3102, 0.975, 0.2166], ["B", 0.8369, 0.4649, 0.8287], ["O", 0.3923, 0.529, 0.4928], ["O", 0.2617, 0.7749, 0.1558], ["Hf", 0.7705, 0.7147, 0.6627], ["O", 0.9127, 0.0425, 0.1602], ["O", 0.5567, 0.2548, 0.3365], ["O", 0.7382, 0.5373, 0.6343], ["Hf", 0.436, 0.8202, 0.1739], ["O", 0.0608, 0.6019, 0.1637], ["B", 0.7705, 0.47, 0.2837], ["O", 0.5042, 0.6711, 0.1548], ["O", 0.5725, 0.6057, 0.9017], ["B", 0.6132, 0.9955, 0.3315], ["O", 0.0194, 0.4644, 0.552], ["B", 0.9495, 0.1235, 0.8163], ["O", 0.3457, 0.2751, 0.4336], ["O", 0.1271, 0.3099, 0.3188], ["O", 0.4573, 0.8788, 0.5041], ["O", 0.5915, 0.9579, 0.8696], ["O", 0.4392, 0.7217, 0.8179], ["O", 0.7141, 0.7275, 0.5011], ["B", 0.3358, 0.0852, 0.2086], ["B", 0.2387, 0.7382, 0.0491], ["B", 0.6453, 0.4956, 0.5929], ["B", 0.8843, 0.7749, 0.006], ["O", 0.3191, 0.569, 0.8833], ["B", 0.849, 0.2829, 0.7316], ["O", 0.3049, 0.0947, 0.5384], ["O", 0.2622, 0.1774, 0.2358], ["Hf", 0.5728, 0.5203, 0.1768], ["O", 0.3333, 0.7416, 0.982], ["O", 0.9273, 0.6729, 0.7029], ["O", 0.1358, 0.7081, 0.0101], ["Hf", 0.4112, 0.2954, 0.2666], ["B", 0.1534, 0.1863, 0.2959], ["O", 0.7894, 0.2752, 0.6333], ["O", 0.7248, 0.5634, 0.2353], ["B", 0.5006, 0.1195, 0.6805], ["O", 0.6047, 0.004, 0.4461], ["O", 0.5555, 0.3444, 0.8081]]}, "structure_after_r2scan": {"lattice_angstrom": [[11.989, 0.075, -0.126], [0.075, 11.631, -0.276], [-0.126, -0.276, 11.908]], "sites_fractional": [["O", 0.5022, 0.9194, 0.0417], ["O", 0.5236, 0.0094, 0.6304], ["O", 0.4216, 0.1231, 0.7621], ["O", 0.8136, 0.7891, 0.9112], ["O", 0.7117, 0.286, 0.4446], ["O", 0.9086, 0.2601, 0.4522], ["O", 0.3905, 0.9727, 0.8881], ["B", 0.6145, 0.6711, 0.4738], ["O", 0.281, 0.4176, 0.2391], ["O", 0.7796, 0.8855, 0.7047], ["O", 0.5996, 0.1788, 0.0299], ["O", 0.2398, 0.0571, 0.7992], ["O", 0.3666, 0.2881, 0.943], ["O", 0.0938, 0.5617, 0.7078], ["B", 0.3175, 0.5203, 0.5813], ["O", 0.21, 0.4922, 0.556], ["B", 0.4544, 0.794, 0.4111], ["B", 0.1083, 0.5076, 0.6064], ["O", 0.6988, 0.3834, 0.2698], ["Hf", 0.7547, 0.9386, 0.8571], ["O", 0.121, 0.7063, 0.3302], ["B", 0.6597, 0.3035, 0.3448], ["Hf", 0.1965, 0.8529, 0.3051], ["B", 0.371, 0.6803, 0.8982], ["B", 0.5275, 0.9616, 0.5247], ["O", 0.4775, 0.3805, 0.1316], ["B", 0.301, 0.1963, 0.4638], ["O", 0.7522, 0.9772, 0.06], ["O", 0.0569, 0.0912, 0.8546], ["B", 0.0156, 0.0363, 0.2211], ["B", 0.9812, 0.5739, 0.7393], ["B", 0.666, 0.5246, 0.9363], ["O", 0.2873, 0.3921, 0.7917], ["O", 0.7675, 0.5222, 0.8894], ["Hf", 0.9901, 0.3895, 0.4016], ["Hf", 0.6066, 0.0453, 0.1239], ["B", 0.0458, 0.6612, 0.0586], ["O", 0.0606, 0.1409, 0.2509], ["O", 0.5338, 0.7072, 0.3994], ["O", 0.9451, 0.6709, 0.0057], ["B", 0.0972, 0.6129, 0.2655], ["O", 0.8118, 0.3379, 0.8075], ["B", 0.4804, 0.5183, 0.4385], ["O", 0.9311, 0.1874, 0.7353], ["O", 0.5445, 0.9175, 0.2562], ["B", 0.4954, 0.9507, 0.9279], ["O", 0.1921, 0.151, 0.4165], ["O", 0.0708, 0.9377, 0.2445], ["O", 0.9162, 0.8597, 0.0732], ["B", 0.2337, 0.0484, 0.4738], ["B", 0.1841, 0.4128, 0.2844], ["B", 0.3235, 0.5008, 0.7873], ["B", 0.3527, 0.0503, 0.8132], ["O", 0.8637, 0.0627, 0.8701], ["O", 0.4916, 0.4768, 0.3327], ["O", 0.204, 0.9424, 0.4549], ["O", 0.6764, 0.0588, 0.2761], ["B", 0.5645, 0.3195, 0.7047], ["O", 0.6313, 0.7285, 0.7664], ["O", 0.4358, 0.127, 0.1801], ["B", 0.8593, 0.9594, 0.1017], ["B", 0.2823, 0.3078, 0.8697], ["O", 0.8706, 0.4745, 0.3314], ["O", 0.5585, 0.2096, 0.6571], ["O", 0.1854, 0.2452, 0.866], ["O", 0.5682, 0.4045, 0.6262], ["B", 0.8082, 0.271, 0.5043], ["B", 0.1608, 0.1333, 0.839], ["O", 0.3579, 0.5413, 0.6873], ["O", 0.9406, 0.4862, 0.7985], ["O", 0.1087, 0.5028, 0.3109], ["O", 0.5842, 0.5539, 0.5021], ["O", 0.3706, 0.7949, 0.3324], ["Hf", 0.5276, 0.3152, 0.9766], ["O", 0.6377, 0.4579, 0.0253], ["B", 0.5596, 0.6833, 0.8337], ["O", 0.3092, 0.9719, 0.2132], ["B", 0.8382, 0.4502, 0.8301], ["O", 0.3834, 0.5315, 0.4902], ["O", 0.2544, 0.767, 0.1569], ["Hf", 0.7672, 0.7171, 0.675], ["O", 0.9118, 0.0403, 0.1695], ["O", 0.5614, 0.2563, 0.3184], ["O", 0.7212, 0.5401, 0.6502], ["Hf", 0.4276, 0.821, 0.1644], ["O", 0.0566, 0.6099, 0.1583], ["B", 0.7674, 0.4809, 0.2852], ["O", 0.4978, 0.6693, 0.1501], ["O", 0.5818, 0.5983, 0.9076], ["B", 0.6064, 0.991, 0.331], ["O", 0.0185, 0.4657, 0.5454], ["B", 0.9499, 0.1151, 0.8222], ["O", 0.3559, 0.2808, 0.4275], ["O", 0.1317, 0.3128, 0.3207], ["O", 0.4597, 0.8691, 0.5014], ["O", 0.5912, 0.9699, 0.8769], ["O", 0.4523, 0.7272, 0.8389], ["O", 0.7009, 0.7251, 0.5167], ["B", 0.334, 0.0834, 0.2052], ["B", 0.2354, 0.7331, 0.0484], ["B", 0.6318, 0.4944, 0.6045], ["B", 0.8886, 0.7731, 0.9945], ["O", 0.3287, 0.5727, 0.8822], ["B", 0.8503, 0.2678, 0.7194], ["O", 0.3207, 0.104, 0.5325], ["O", 0.2609, 0.1771, 0.2325], ["Hf", 0.5692, 0.5228, 0.1835], ["O", 0.3308, 0.7483, 0.9874], ["O", 0.9213, 0.6641, 0.7057], ["O", 0.1385, 0.6955, 0.0025], ["Hf", 0.4113, 0.2986, 0.2616], ["B", 0.1577, 0.1881, 0.2958], ["O", 0.799, 0.2799, 0.6179], ["O", 0.7167, 0.5768, 0.2482], ["B", 0.5026, 0.1139, 0.6828], ["O", 0.5945, 0.0025, 0.4444], ["O", 0.5618, 0.3444, 0.8163]]}, "run_times": ["r²SCAN and HSE06 on the channel's crystal in our DFT code (8 atoms): 8 s on 16 vCPUs (Intel Xeon).", "melt, quench and vibrations of the glass with PET-MAD, 6 runs (117 atoms): 2,475 to 3,810 s each on 4 vCPUs (AMD EPYC).", "r²SCAN relaxation of the glass in our DFT code, 6 runs (117 atoms): 193 to 796 s each on 16 vCPUs (AMD EPYC).", "levels of the glass in our DFT code, once with HSE06 and twice with dielectric-dependent PBE0, 6 runs (117 atoms): 282 to 565 s each on 16 vCPUs (AMD EPYC, Intel Xeon).", "melt and quench of the insulator on the channel with PET-MAD, 10 runs (297 atoms): 1,082 to 5,995 s each on 16 vCPUs (AMD EPYC).", "r²SCAN relaxation of the stack in our DFT code, 10 runs (393 atoms): 210 to 457 s each on 16 vCPUs (AMD EPYC, Intel Xeon)."]}